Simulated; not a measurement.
{"formula": "Ba3Sr2Au", "space_group": "Immm", "property": "plasma frequency and Fermi velocity", "method": {"name": "r²SCAN", "program": "The DFT code and BoltzTraP2 26.3.1", "known_error": "In our tests on 28 metals, its plasma frequencies missed the measured ones by 13% in the median and were mostly too high, most of all in the magnets Fe and FeSn, at 1.7 and 2.6 times the measured."}, "notes": ["BoltzTraP2 interpolated the bands from 648 irreducible k-points. The sums over the Fermi surface are at 300 K, without spin–orbit coupling, averaged over magnetic domains. The plasma frequency is Drude's, unscreened. All electrons are taken to have one mean free path λ, which isn't calculated. Correlations that make electrons heavier are left out.", "These are the figures of the magnetic order that is given, and can change much with that order."], "caution": "The crystal's structure or ground state is in some doubt; see the notes after the results.", "structure": {"cell": {"a": 4.551, "b": 6.478, "c": 22.69}, "sites": [["Ba", "2a", 0, 0, 0], ["Ba", "4i", 0, 0, 0.3969], ["Sr", "4i", 0, 0, 0.2041], ["Au", "2d", 0.5, 0, 0.5]], "relaxed_in": "r²SCAN", "starting_structure": "a calculated one from the Alexandria database"}, "values": {"plasma_frequency_eV": 1.57, "rms_fermi_velocity_1e5_m_per_s": 2.25, "resistivity_times_mean_free_path_1e-16_ohm_m2": 52.2, "lowest_plasma_frequency_eV": 1.41, "highest_plasma_frequency_eV": 1.77, "resistivity_times_mean_free_path_along_best_axis_1e-16_ohm_m2": 49.8, "resistivity_times_mean_free_path_along_worst_axis_1e-16_ohm_m2": 54.7}, "ground_state": {"method": "r²SCAN", "program": "dft", "energy_above_hull_meV_per_atom": null, "magnetic_order": "antiferromagnetic"}, "notes_on_the_results": {"notes": ["The plasma frequency is 1.77 eV along c, 1.50 along b and 1.41 along a, with a root mean square of 1.57. On their own k-mesh, these sums have 1.04 states per eV and atom at the Fermi level.", "The resistivity times λ is 49.8 × 10⁻¹⁶ Ω m² along c, 52.5 along a and 54.7 along b, with a harmonic mean of 52.2.", "The remaining notes are on the crystal's structure and ground state.", "Each spin is spread over several atoms or lies between them. The spin density's absolute value adds up to 2.29 μB per formula unit, and the moments within atomic spheres, without their signs, to 0.08. The state that counts as parallel spins has a net moment of 0.33 μB per formula unit, though part of that state's own spin density is opposed, so that its absolute value adds up to 1.28. DFT often gives a metal weak moments that the real one lacks, so this one's may not be real.", "A further run with spin–orbit coupling ended with markedly other moments than the ground state's, which may or may not be the coupling's doing."]}, "run_times": {"this_property": ["r²SCAN single point with band energies (12 atoms, 240 k-points, bands at 36 k-points, spin-polarised): 7.6 min on 4 vCPUs (Intel Xeon).", "r²SCAN single point with band energies, 6 runs (12 atoms, 240 k-points, spin-polarised): from 2.3 min to 6.7 min (both of those: bands at 320 k-points) on 16 vCPUs (Intel Xeon), summing to 23 min.", "BoltzTraP2, band interpolation and Boltzmann transport, 4 runs (12 atoms, 18 bands): from 3 s (104 irreducible k-points) to 8 s (648 irreducible k-points) on 4 vCPUs (AMD EPYC), summing to 23 s.", "Together these used 6.6 vCPU-hours."]}}